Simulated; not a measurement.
{"material": "amorphous BTaO₄ on GaN", "family": "amorphous insulators on GaN and silicon carbide", "design": {"channel": "GaN", "host": "Ta", "guest": "B", "share": 0.5, "nitrogen": 0}, "what": "one periodic stack of amorphous BTaO₄ and GaN(0001), with two interfaces", "formula": "Ga120Ta19B19H18N120O85", "method": "Quenched from the melt with the learned potential PET-MAD, and partly relaxed in r²SCAN with the channel's inner planes held. The barriers use this stack's line-up, HSE06 edges for the channel, and dielectric-dependent PBE0 edges for the vibrating glass. The channel is two mirrored halves, whose backs are capped with hydrogen and face each other across a gap.", "check_against_measurements": {"summary": "Barriers for holes were compared with 18 photoemission values from three groups, mostly of simple oxides on GaN. A change of insulator within one group's values was 0.63 eV off, against 1.03 eV for predicting no change, but among the metal oxides alone it was hardly better than predicting no change. Barriers for electrons failed the same check (1.6 eV off, no better than no change), and oxynitrides, the interface's own dipole and the other properties are unchecked.", "properties": {"barrier for holes": {"bar": "missed, with an error in a change of 0.63 eV, where 0.5 was allowed and predicting no change gives 1.03", "least_change_taken_as_resolved": "0.65 eV"}}, "failed": {"barrier for electrons": "an error in a change of 1.63 eV, against a bar of 0.50 and 1.60 for predicting no change"}}, "known_limit": "Against 12 measured cases on GaN and SiC, ten of this method's conduction edges were within about 0.8 eV, as often high as low. MgO's was about 3 eV too low, and that of an oxide of Al and Ti 1.5 eV too high. So a change in the barrier for electrons between insulators was no better than predicting none.", "caveats": ["By our own rule, a cell is partly crystallised if its cations' strongest Bragg peak is over half a perfect crystal's. Glassy ones have 0.15 to 0.4 of it, and some lie between.", "The hybrid's gaps of these glasses can miss those of real films by about 2 eV either way. Silica's is 9.9 eV against a measured 8.9 (Afanas'ev and Stesmans, 2000), and MgO's barriers on GaN are 2.3 eV for holes and 0.1 for electrons, against a measured 1.2 and 2.8 (Supardan and colleagues, 2019)."], "against_photoemission": "This very pair wasn't compared. In the check's Ta₂O₅ on GaN, the insulator's conduction edge over the channel's valence edge is 0.78 eV above one group's measured value, and the barrier for holes is 0.44 eV above one group's measured value. This design may miss by another amount.", "quench_ps": 13.8, "partly_crystallised": false, "strongest_bragg_peak_of_the_cations": 0.229, "barriers_ev": {"electrons": 1.381, "holes": 1.989}, "r2scan_gap_at_one_k_point_ev": 2.424, "largest_force_left_ev_angstrom": 0.091, "structure_from_learned_potential": {"lattice_angstrom": [[9.567, 5.524, 0.0], [-9.567, 5.524, 0.0], [0.0, 0.0, 46.348]], "sites_fractional": [["Ga", 0.9992, 0.4961, 0.6044], ["Ga", 0.1661, 0.8297, 0.6071], ["Ga", 0.9943, 0.9955, 0.6064], ["Ga", 0.1618, 0.3272, 0.6044], ["Ga", 0.3331, 0.6609, 0.6059], ["Ga", 0.3301, 0.1607, 0.6015], ["Ga", 0.4964, 0.4918, 0.6057], ["Ga", 0.6621, 0.8291, 0.6046], ["Ga", 0.4982, 0.9951, 0.6051], ["Ga", 0.6641, 0.3347, 0.6047], ["Ga", 0.833, 0.6641, 0.6063], ["Ga", 0.8283, 0.1616, 0.6048], ["N", 0.1677, 0.6638, 0.592], ["N", 0.3299, 0.9924, 0.5911], ["N", 0.1607, 0.1602, 0.5916], ["N", 0.3308, 0.4934, 0.5911], ["N", 0.4963, 0.8275, 0.5911], ["N", 0.496, 0.3294, 0.5898], ["N", 0.664, 0.6606, 0.5929], ["N", 0.8299, 0.9955, 0.5907], ["N", 0.663, 0.166, 0.592], ["N", 0.8331, 0.4984, 0.5913], ["N", 0.9997, 0.8323, 0.5924], ["N", 0.996, 0.3285, 0.5916], ["Ga", 0.1675, 0.6669, 0.5498], ["Ga", 0.3326, 0.9978, 0.5492], ["Ga", 0.1651, 0.1655, 0.5492], ["Ga", 0.3335, 0.4994, 0.5494], ["Ga", 0.4994, 0.8322, 0.5493], ["Ga", 0.5, 0.3338, 0.5486], ["Ga", 0.6664, 0.6656, 0.55], ["Ga", 0.8333, 0.9994, 0.5492], ["Ga", 0.666, 0.1667, 0.5496], ["Ga", 0.8333, 0.5001, 0.5494], ["Ga", 0.0004, 0.8336, 0.5501], ["Ga", 0.9994, 0.3328, 0.5493], ["N", 0.0, 0.5, 0.5355], ["N", 0.1667, 0.8333, 0.5355], ["N", 0.0, 0.0, 0.5355], ["N", 0.1667, 0.3333, 0.5355], ["N", 0.3333, 0.6667, 0.5355], ["N", 0.3333, 0.1667, 0.5355], ["N", 0.5, 0.5, 0.5355], ["N", 0.6667, 0.8333, 0.5355], ["N", 0.5, 0.0, 0.5355], ["N", 0.6667, 0.3333, 0.5355], ["N", 0.8333, 0.6667, 0.5355], ["N", 0.8333, 0.1667, 0.5355], ["Ga", 0.0, 0.5, 0.4933], ["Ga", 0.1667, 0.8333, 0.4933], ["Ga", 0.0, 0.0, 0.4933], ["Ga", 0.1667, 0.3333, 0.4933], ["Ga", 0.3333, 0.6667, 0.4933], ["Ga", 0.3333, 0.1667, 0.4933], ["Ga", 0.5, 0.5, 0.4933], ["Ga", 0.6667, 0.8333, 0.4933], ["Ga", 0.5, 0.0, 0.4933], ["Ga", 0.6667, 0.3333, 0.4933], ["Ga", 0.8333, 0.6667, 0.4933], ["Ga", 0.8333, 0.1667, 0.4933], ["N", 0.1667, 0.6667, 0.4795], ["N", 0.3333, 1.0, 0.4795], ["N", 0.1667, 0.1667, 0.4795], ["N", 0.3333, 0.5, 0.4795], ["N", 0.5, 0.8333, 0.4795], ["N", 0.5, 0.3333, 0.4795], ["N", 0.6667, 0.6667, 0.4795], ["N", 0.8333, 1.0, 0.4795], ["N", 0.6667, 0.1667, 0.4795], ["N", 0.8333, 0.5, 0.4795], ["N", 0.0, 0.8333, 0.4795], ["N", 1.0, 0.3333, 0.4795], ["Ga", 0.1667, 0.6667, 0.4373], ["Ga", 0.3333, 1.0, 0.4373], ["Ga", 0.1667, 0.1667, 0.4373], ["Ga", 0.3333, 0.5, 0.4373], ["Ga", 0.5, 0.8333, 0.4373], ["Ga", 0.5, 0.3333, 0.4373], ["Ga", 0.6667, 0.6667, 0.4373], ["Ga", 0.8333, 1.0, 0.4373], ["Ga", 0.6667, 0.1667, 0.4373], ["Ga", 0.8333, 0.5, 0.4373], ["Ga", 0.0, 0.8333, 0.4373], ["Ga", 1.0, 0.3333, 0.4373], ["N", 0.0, 0.5, 0.4234], ["N", 0.1667, 0.8333, 0.4234], ["N", 0.0, 0.0, 0.4234], ["N", 0.1667, 0.3333, 0.4234], ["N", 0.3333, 0.6667, 0.4234], ["N", 0.3333, 0.1667, 0.4234], ["N", 0.5, 0.5, 0.4234], ["N", 0.6667, 0.8333, 0.4234], ["N", 0.5, 0.0, 0.4234], ["N", 0.6667, 0.3333, 0.4234], ["N", 0.8333, 0.6667, 0.4234], ["N", 0.8333, 0.1667, 0.4234], ["Ga", 0.0, 0.5, 0.3812], ["Ga", 0.1667, 0.8333, 0.3812], ["Ga", 0.0, 0.0, 0.3812], ["Ga", 0.1667, 0.3333, 0.3812], ["Ga", 0.3333, 0.6667, 0.3812], ["Ga", 0.3333, 0.1667, 0.3812], ["Ga", 0.5, 0.5, 0.3812], ["Ga", 0.6667, 0.8333, 0.3812], ["Ga", 0.5, 0.0, 0.3812], ["Ga", 0.6667, 0.3333, 0.3812], ["Ga", 0.8333, 0.6667, 0.3812], ["Ga", 0.8333, 0.1667, 0.3812], ["N", 0.1667, 0.6667, 0.3674], ["N", 0.3333, 1.0, 0.3674], ["N", 0.1667, 0.1667, 0.3674], ["N", 0.3333, 0.5, 0.3674], ["N", 0.5, 0.8333, 0.3674], ["N", 0.5, 0.3333, 0.3674], ["N", 0.6667, 0.6667, 0.3674], ["N", 0.8333, 1.0, 0.3674], ["N", 0.6667, 0.1667, 0.3674], ["N", 0.8333, 0.5, 0.3674], ["N", 0.0, 0.8333, 0.3674], ["N", 1.0, 0.3333, 0.3674], ["H", 0.3333, 1.0, 0.3454], ["H", 0.1667, 0.1667, 0.3454], ["H", 0.3333, 0.5, 0.3454], ["H", 0.5, 0.8333, 0.3454], ["H", 0.6667, 0.6667, 0.3454], ["H", 0.6667, 0.1667, 0.3454], ["H", 0.8333, 0.5, 0.3454], ["H", 0.0, 0.8333, 0.3454], ["H", 1.0, 0.3333, 0.3454], ["Ga", 0.0038, 0.5021, 0.0006], ["Ga", 0.1661, 0.8337, 0.0043], ["Ga", 0.9996, 0.0017, 0.0002], ["Ga", 0.1596, 0.3278, 0.9996], ["Ga", 0.3333, 0.674, 0.0001], ["Ga", 0.3327, 0.1659, 0.001], ["Ga", 0.4959, 0.4985, 0.9982], ["Ga", 0.6684, 0.8359, 0.9987], ["Ga", 0.5046, 0.0043, 0.0022], ["Ga", 0.6671, 0.3349, 0.002], ["Ga", 0.8375, 0.6692, 0.9989], ["Ga", 0.8337, 0.1747, 0.9979], ["N", 0.1678, 0.6665, 0.0158], ["N", 0.3364, 0.002, 0.0149], ["N", 0.1667, 0.1668, 0.0145], ["N", 0.3293, 0.5016, 0.0116], ["N", 0.5025, 0.8342, 0.0142], ["N", 0.4979, 0.3356, 0.0138], ["N", 0.6659, 0.6662, 0.0116], ["N", 0.8317, 0.0043, 0.0125], ["N", 0.6692, 0.1702, 0.0153], ["N", 0.836, 0.5029, 0.0135], ["N", 0.9987, 0.8356, 0.0147], ["N", 0.9991, 0.3339, 0.0147], ["Ga", 0.1669, 0.6656, 0.0569], ["Ga", 0.3345, 0.001, 0.0567], ["Ga", 0.1664, 0.1667, 0.0561], ["Ga", 0.3324, 0.5, 0.055], ["Ga", 0.5006, 0.8331, 0.0561], ["Ga", 0.4995, 0.3338, 0.0559], ["Ga", 0.6665, 0.6665, 0.0549], ["Ga", 0.8328, 0.0012, 0.0551], ["Ga", 0.6681, 0.1673, 0.0565], ["Ga", 0.8344, 0.5008, 0.0558], ["Ga", 0.999, 0.8336, 0.0564], ["Ga", 0.9996, 0.3328, 0.056], ["N", 0.0, 0.5, 0.0698], ["N", 0.1667, 0.8333, 0.0698], ["N", 0.0, 0.0, 0.0698], ["N", 0.1667, 0.3333, 0.0698], ["N", 0.3333, 0.6667, 0.0698], ["N", 0.3333, 0.1667, 0.0698], ["N", 0.5, 0.5, 0.0698], ["N", 0.6667, 0.8333, 0.0698], ["N", 0.5, 0.0, 0.0698], ["N", 0.6667, 0.3333, 0.0698], ["N", 0.8333, 0.6667, 0.0698], ["N", 0.8333, 0.1667, 0.0698], ["Ga", 0.0, 0.5, 0.1121], ["Ga", 0.1667, 0.8333, 0.1121], ["Ga", 0.0, 0.0, 0.1121], ["Ga", 0.1667, 0.3333, 0.1121], ["Ga", 0.3333, 0.6667, 0.1121], ["Ga", 0.3333, 0.1667, 0.1121], ["Ga", 0.5, 0.5, 0.1121], ["Ga", 0.6667, 0.8333, 0.1121], ["Ga", 0.5, 0.0, 0.1121], ["Ga", 0.6667, 0.3333, 0.1121], ["Ga", 0.8333, 0.6667, 0.1121], ["Ga", 0.8333, 0.1667, 0.1121], ["N", 0.1667, 0.6667, 0.1259], ["N", 0.3333, 1.0, 0.1259], ["N", 0.1667, 0.1667, 0.1259], ["N", 0.3333, 0.5, 0.1259], ["N", 0.5, 0.8333, 0.1259], ["N", 0.5, 0.3333, 0.1259], ["N", 0.6667, 0.6667, 0.1259], ["N", 0.8333, 1.0, 0.1259], ["N", 0.6667, 0.1667, 0.1259], ["N", 0.8333, 0.5, 0.1259], ["N", 0.0, 0.8333, 0.1259], ["N", 1.0, 0.3333, 0.1259], ["Ga", 0.1667, 0.6667, 0.1681], ["Ga", 0.3333, 1.0, 0.1681], ["Ga", 0.1667, 0.1667, 0.1681], ["Ga", 0.3333, 0.5, 0.1681], ["Ga", 0.5, 0.8333, 0.1681], ["Ga", 0.5, 0.3333, 0.1681], ["Ga", 0.6667, 0.6667, 0.1681], ["Ga", 0.8333, 1.0, 0.1681], ["Ga", 0.6667, 0.1667, 0.1681], ["Ga", 0.8333, 0.5, 0.1681], ["Ga", 0.0, 0.8333, 0.1681], ["Ga", 1.0, 0.3333, 0.1681], ["N", 0.0, 0.5, 0.1819], ["N", 0.1667, 0.8333, 0.1819], ["N", 0.0, 0.0, 0.1819], ["N", 0.1667, 0.3333, 0.1819], ["N", 0.3333, 0.6667, 0.1819], ["N", 0.3333, 0.1667, 0.1819], ["N", 0.5, 0.5, 0.1819], ["N", 0.6667, 0.8333, 0.1819], ["N", 0.5, 0.0, 0.1819], ["N", 0.6667, 0.3333, 0.1819], ["N", 0.8333, 0.6667, 0.1819], ["N", 0.8333, 0.1667, 0.1819], ["Ga", 0.0, 0.5, 0.2241], ["Ga", 0.1667, 0.8333, 0.2241], ["Ga", 0.0, 0.0, 0.2241], ["Ga", 0.1667, 0.3333, 0.2241], ["Ga", 0.3333, 0.6667, 0.2241], ["Ga", 0.3333, 0.1667, 0.2241], ["Ga", 0.5, 0.5, 0.2241], ["Ga", 0.6667, 0.8333, 0.2241], ["Ga", 0.5, 0.0, 0.2241], ["Ga", 0.6667, 0.3333, 0.2241], ["Ga", 0.8333, 0.6667, 0.2241], ["Ga", 0.8333, 0.1667, 0.2241], ["N", 0.1667, 0.6667, 0.238], ["N", 0.3333, 1.0, 0.238], ["N", 0.1667, 0.1667, 0.238], ["N", 0.3333, 0.5, 0.238], ["N", 0.5, 0.8333, 0.238], ["N", 0.5, 0.3333, 0.238], ["N", 0.6667, 0.6667, 0.238], ["N", 0.8333, 1.0, 0.238], ["N", 0.6667, 0.1667, 0.238], ["N", 0.8333, 0.5, 0.238], ["N", 0.0, 0.8333, 0.238], ["N", 1.0, 0.3333, 0.238], ["H", 0.3333, 1.0, 0.26], ["H", 0.1667, 0.1667, 0.26], ["H", 0.3333, 0.5, 0.26], ["H", 0.5, 0.8333, 0.26], ["H", 0.6667, 0.6667, 0.26], ["H", 0.6667, 0.1667, 0.26], ["H", 0.8333, 0.5, 0.26], ["H", 0.0, 0.8333, 0.26], ["H", 1.0, 0.3333, 0.26], ["O", 0.7284, 0.3809, 0.7499], ["O", 0.3122, 0.6538, 0.7548], ["B", 0.3612, 0.637, 0.8315], ["B", 0.4457, 0.3079, 0.8138], ["O", 0.3267, 0.4999, 0.84], ["O", 0.2909, 0.4548, 0.7777], ["O", 0.4589, 0.4767, 0.9588], ["O", 0.5437, 0.2767, 0.8054], ["O", 0.7653, 0.8479, 0.6987], ["B", 0.1447, 0.8444, 0.9232], ["O", 0.2247, 0.1126, 0.7526], ["O", 0.6039, 0.3245, 0.9043], ["O", 0.8798, 0.6988, 0.7398], ["O", 0.3508, 0.3116, 0.6906], ["O", 0.8613, 0.6744, 0.9604], ["Ta", 0.0121, 0.356, 0.9362], ["O", 0.6489, 0.8356, 0.9581], ["O", 0.751, 0.1924, 0.8153], ["Ta", 0.6697, 0.497, 0.8848], ["O", 0.4348, 0.1025, 0.9265], ["B", 0.1242, 0.5654, 0.8711], ["O", 0.1594, 0.3246, 0.6451], ["B", 0.4422, 0.4893, 0.8351], ["O", 0.0101, 0.748, 0.9181], ["O", 0.0907, 0.588, 0.8448], ["O", 0.1461, 0.8002, 0.6466], ["Ta", 0.9958, 0.6451, 0.6646], ["O", 0.9808, 0.9901, 0.961], ["O", 0.7476, 0.8697, 0.8618], ["O", 0.0476, 0.9608, 0.7079], ["O", 0.0396, 0.7446, 0.8097], ["O", 0.3115, 0.0075, 0.7849], ["O", 0.8235, 0.9877, 0.7997], ["Ta", 0.8625, 0.8616, 0.7311], ["O", 0.9985, 0.5047, 0.6445], ["Ta", 0.9263, 0.9834, 0.8607], ["O", 0.6361, 0.3725, 0.6421], ["Ta", 0.8832, 0.5325, 0.7342], ["Ta", 0.5444, 0.8858, 0.9358], ["O", 0.5437, 0.0918, 0.7681], ["B", 0.254, 0.7769, 0.9503], ["O", 0.7229, 0.6059, 0.8496], ["Ta", 0.3089, 0.459, 0.6648], ["O", 0.8122, 0.1339, 0.6438], ["O", 0.9327, 0.0464, 0.7454], ["O", 0.0451, 0.5007, 0.9623], ["B", 0.3121, 0.5867, 0.7796], ["O", 0.4292, 0.9317, 0.6929], ["B", 0.404, 0.014, 0.7641], ["O", 0.3418, 0.155, 0.6413], ["O", 0.78, 0.7597, 0.8091], ["O", 0.0754, 0.954, 0.7883], ["B", 0.8851, 0.4171, 0.8901], ["O", 0.2929, 0.1368, 0.9624], ["O", 0.8424, 0.2195, 0.7648], ["B", 0.3865, 0.7212, 0.8789], ["B", 0.0438, 0.8671, 0.8127], ["B", 0.3747, 0.9866, 0.7112], ["O", 0.3358, 0.283, 0.7966], ["B", 0.2022, 0.0229, 0.7759], ["O", 0.9625, 0.1604, 0.845], ["Ta", 0.925, 0.1902, 0.8065], ["O", 0.0435, 0.5835, 0.7623], ["O", 0.2745, 0.5284, 0.7009], ["O", 0.4743, 0.7709, 0.9022], ["O", 0.9865, 0.9811, 0.8986], ["O", 0.1706, 0.808, 0.966], ["B", 0.7737, 0.8545, 0.7905], ["Ta", 0.0764, 0.1048, 0.9302], ["Ta", 0.4791, 0.2697, 0.6653], ["O", 0.2234, 0.4706, 0.9252], ["O", 0.1058, 0.2727, 0.9614], ["Ta", 0.687, 0.2603, 0.7859], ["O", 0.025, 0.9162, 0.8383], ["O", 0.5468, 0.6013, 0.8205], ["O", 0.1159, 0.6818, 0.7042], ["O", 0.3354, 0.6136, 0.6444], ["O", 0.8504, 0.5243, 0.6952], ["Ta", 0.2003, 0.1368, 0.7142], ["O", 0.2508, 0.8084, 0.9218], ["O", 0.9968, 0.4103, 0.7232], ["O", 0.9671, 0.9987, 0.6465], ["O", 0.4986, 0.5074, 0.8931], ["O", 0.5601, 0.1558, 0.673], ["O", 0.2658, 0.2453, 0.9157], ["O", 0.8139, 0.1083, 0.6996], ["O", 0.0262, 0.4605, 0.8897], ["Ta", 0.0094, 0.5579, 0.8057], ["O", 0.1126, 0.2493, 0.7148], ["Ta", 0.8113, 0.988, 0.664], ["O", 0.3469, 0.9414, 0.7391], ["B", 0.6871, 0.6585, 0.8269], ["O", 0.4637, 0.4563, 0.6463], ["O", 0.4281, 0.7442, 0.8505], ["Ta", 0.1751, 0.5792, 0.7252], ["O", 0.3522, 0.743, 0.9601], ["O", 0.7709, 0.6212, 0.9132], ["O", 0.6461, 0.3176, 0.9632], ["O", 0.1027, 0.227, 0.7893], ["O", 0.6542, 0.0499, 0.9155], ["B", 0.318, 0.0824, 0.9383], ["B", 0.4908, 0.0131, 0.6685], ["O", 0.3426, 0.0874, 0.7018], ["Ta", 0.3672, 0.434, 0.9236], ["O", 0.5404, 0.0214, 0.9631], ["B", 0.8838, 0.6855, 0.9323], ["O", 0.6696, 0.842, 0.6442], ["O", 0.4559, 0.373, 0.8403], ["O", 0.8386, 0.2249, 0.9595], ["O", 0.8198, 0.4581, 0.8722], ["O", 0.249, 0.6376, 0.8842], ["O", 0.8337, 0.3389, 0.915], ["O", 0.0236, 0.3934, 0.807], ["O", 0.3268, 0.6596, 0.8045], ["O", 0.9888, 0.1969, 0.9135], ["B", 0.2398, 0.3227, 0.789], ["O", 0.1886, 0.9864, 0.9244], ["Ta", 0.6374, 0.2091, 0.9324], ["Ta", 0.9281, 0.2017, 0.7296], ["O", 0.8613, 0.6675, 0.6457], ["O", 0.7331, 0.8124, 0.7626], ["O", 0.4779, 0.9527, 0.6432], ["O", 0.8208, 0.459, 0.8024]]}, "structure_after_r2scan": {"lattice_angstrom": [[9.567, 5.524, 0.0], [-9.567, 5.524, 0.0], [0.0, 0.0, 46.348]], "sites_fractional": [["Ga", 0.0017, 0.4995, 0.6045], ["Ga", 0.1682, 0.8328, 0.6068], ["Ga", 0.9976, 0.9989, 0.6059], ["Ga", 0.1646, 0.3308, 0.6049], ["Ga", 0.3365, 0.6651, 0.6053], ["Ga", 0.3324, 0.1642, 0.6018], ["Ga", 0.4985, 0.4949, 0.605], ["Ga", 0.6658, 0.8329, 0.6053], ["Ga", 0.498, 0.9946, 0.6051], ["Ga", 0.6665, 0.3369, 0.6051], ["Ga", 0.8351, 0.666, 0.6061], ["Ga", 0.8304, 0.1646, 0.6048], ["N", 0.1701, 0.6669, 0.5919], ["N", 0.3318, 0.9961, 0.5911], ["N", 0.1636, 0.1643, 0.5916], ["N", 0.3324, 0.4957, 0.5908], ["N", 0.5007, 0.8298, 0.5907], ["N", 0.499, 0.332, 0.5898], ["N", 0.6667, 0.6643, 0.593], ["N", 0.8325, 0.9987, 0.5908], ["N", 0.6634, 0.1667, 0.5924], ["N", 0.8352, 0.5003, 0.5913], ["N", 0.0013, 0.8346, 0.5922], ["N", 0.9986, 0.3316, 0.5918], ["Ga", 0.1677, 0.6673, 0.5497], ["Ga", 0.3328, 0.9984, 0.5492], ["Ga", 0.1654, 0.1663, 0.5492], ["Ga", 0.3334, 0.4996, 0.5493], ["Ga", 0.5002, 0.8325, 0.5492], ["Ga", 0.5004, 0.3339, 0.5486], ["Ga", 0.6669, 0.6665, 0.55], ["Ga", 0.8333, 0.9996, 0.5493], ["Ga", 0.6659, 0.1667, 0.5498], ["Ga", 0.8336, 0.5003, 0.5494], ["Ga", 0.0005, 0.8338, 0.55], ["Ga", 0.9999, 0.3332, 0.5494], ["N", 0.0, 0.5, 0.5355], ["N", 0.1667, 0.8333, 0.5355], ["N", 0.0, 0.0, 0.5355], ["N", 0.1667, 0.3333, 0.5355], ["N", 0.3333, 0.6667, 0.5355], ["N", 0.3333, 0.1667, 0.5355], ["N", 0.5, 0.5, 0.5355], ["N", 0.6667, 0.8333, 0.5355], ["N", 0.5, 0.0, 0.5355], ["N", 0.6667, 0.3333, 0.5355], ["N", 0.8333, 0.6667, 0.5355], ["N", 0.8333, 0.1667, 0.5355], ["Ga", 0.0, 0.5, 0.4933], ["Ga", 0.1667, 0.8333, 0.4933], ["Ga", 0.0, 0.0, 0.4933], ["Ga", 0.1667, 0.3333, 0.4933], ["Ga", 0.3333, 0.6667, 0.4933], ["Ga", 0.3333, 0.1667, 0.4933], ["Ga", 0.5, 0.5, 0.4933], ["Ga", 0.6667, 0.8333, 0.4933], ["Ga", 0.5, 0.0, 0.4933], ["Ga", 0.6667, 0.3333, 0.4933], ["Ga", 0.8333, 0.6667, 0.4933], ["Ga", 0.8333, 0.1667, 0.4933], ["N", 0.1667, 0.6667, 0.4795], ["N", 0.3333, 1.0, 0.4795], ["N", 0.1667, 0.1667, 0.4795], ["N", 0.3333, 0.5, 0.4795], ["N", 0.5, 0.8333, 0.4795], ["N", 0.5, 0.3333, 0.4795], ["N", 0.6667, 0.6667, 0.4795], ["N", 0.8333, 1.0, 0.4795], ["N", 0.6667, 0.1667, 0.4795], ["N", 0.8333, 0.5, 0.4795], ["N", 0.0, 0.8333, 0.4795], ["N", 1.0, 0.3333, 0.4795], ["Ga", 0.1667, 0.6667, 0.4373], ["Ga", 0.3333, 1.0, 0.4373], ["Ga", 0.1667, 0.1667, 0.4373], ["Ga", 0.3333, 0.5, 0.4373], ["Ga", 0.5, 0.8333, 0.4373], ["Ga", 0.5, 0.3333, 0.4373], ["Ga", 0.6667, 0.6667, 0.4373], ["Ga", 0.8333, 1.0, 0.4373], ["Ga", 0.6667, 0.1667, 0.4373], ["Ga", 0.8333, 0.5, 0.4373], ["Ga", 0.0, 0.8333, 0.4373], ["Ga", 1.0, 0.3333, 0.4373], ["N", 0.0, 0.5, 0.4234], ["N", 0.1667, 0.8333, 0.4234], ["N", 0.0, 0.0, 0.4234], ["N", 0.1667, 0.3333, 0.4234], ["N", 0.3333, 0.6667, 0.4234], ["N", 0.3333, 0.1667, 0.4234], ["N", 0.5, 0.5, 0.4234], ["N", 0.6667, 0.8333, 0.4234], ["N", 0.5, 0.0, 0.4234], ["N", 0.6667, 0.3333, 0.4234], ["N", 0.8333, 0.6667, 0.4234], ["N", 0.8333, 0.1667, 0.4234], ["Ga", 0.0, 0.5, 0.3812], ["Ga", 0.1667, 0.8333, 0.3812], ["Ga", 0.0, 0.0, 0.3812], ["Ga", 0.1667, 0.3333, 0.3812], ["Ga", 0.3333, 0.6667, 0.3812], ["Ga", 0.3333, 0.1667, 0.3812], ["Ga", 0.5, 0.5, 0.3812], ["Ga", 0.6667, 0.8333, 0.3812], ["Ga", 0.5, 0.0, 0.3812], ["Ga", 0.6667, 0.3333, 0.3812], ["Ga", 0.8333, 0.6667, 0.3812], ["Ga", 0.8333, 0.1667, 0.3812], ["N", 0.1667, 0.6667, 0.3674], ["N", 0.3333, 1.0, 0.3674], ["N", 0.1667, 0.1667, 0.3674], ["N", 0.3333, 0.5, 0.3674], ["N", 0.5, 0.8333, 0.3674], ["N", 0.5, 0.3333, 0.3674], ["N", 0.6667, 0.6667, 0.3674], ["N", 0.8333, 1.0, 0.3674], ["N", 0.6667, 0.1667, 0.3674], ["N", 0.8333, 0.5, 0.3674], ["N", 0.0, 0.8333, 0.3674], ["N", 1.0, 0.3333, 0.3674], ["H", 0.3333, 1.0, 0.3454], ["H", 0.1667, 0.1667, 0.3454], ["H", 0.3333, 0.5, 0.3454], ["H", 0.5, 0.8333, 0.3454], ["H", 0.6667, 0.6667, 0.3454], ["H", 0.6667, 0.1667, 0.3454], ["H", 0.8333, 0.5, 0.3454], ["H", 0.0, 0.8333, 0.3454], ["H", 1.0, 0.3333, 0.3454], ["Ga", 0.0047, 0.5025, 0.0005], ["Ga", 0.1657, 0.834, 0.0032], ["Ga", 0.9995, 0.0016, 0.0005], ["Ga", 0.1611, 0.3278, 0.9999], ["Ga", 0.334, 0.6738, 0.0], ["Ga", 0.333, 0.1663, 0.001], ["Ga", 0.4967, 0.4988, 0.9982], ["Ga", 0.6688, 0.8367, 0.9989], ["Ga", 0.5041, 0.0043, 0.0021], ["Ga", 0.6671, 0.3345, 0.0013], ["Ga", 0.8361, 0.6683, 0.9996], ["Ga", 0.8363, 0.1752, 0.999], ["N", 0.1689, 0.6687, 0.0153], ["N", 0.3354, 0.0013, 0.0146], ["N", 0.1672, 0.1664, 0.0146], ["N", 0.3302, 0.502, 0.0118], ["N", 0.5028, 0.835, 0.0141], ["N", 0.499, 0.3356, 0.0137], ["N", 0.6656, 0.667, 0.012], ["N", 0.8324, 0.0042, 0.0129], ["N", 0.6696, 0.1701, 0.0149], ["N", 0.836, 0.5018, 0.0134], ["N", 0.9994, 0.8353, 0.0145], ["N", 0.0017, 0.3356, 0.015], ["Ga", 0.167, 0.6661, 0.0567], ["Ga", 0.334, 0.0006, 0.0565], ["Ga", 0.1665, 0.1667, 0.0562], ["Ga", 0.3325, 0.5001, 0.055], ["Ga", 0.5006, 0.8333, 0.0561], ["Ga", 0.4998, 0.3339, 0.0558], ["Ga", 0.6662, 0.6667, 0.055], ["Ga", 0.8329, 0.001, 0.0554], ["Ga", 0.6679, 0.1674, 0.0564], ["Ga", 0.8342, 0.5004, 0.0557], ["Ga", 0.9994, 0.8337, 0.0563], ["Ga", 0.0001, 0.3333, 0.0562], ["N", 0.0, 0.5, 0.0698], ["N", 0.1667, 0.8333, 0.0698], ["N", 0.0, 0.0, 0.0698], ["N", 0.1667, 0.3333, 0.0698], ["N", 0.3333, 0.6667, 0.0698], ["N", 0.3333, 0.1667, 0.0698], ["N", 0.5, 0.5, 0.0698], ["N", 0.6667, 0.8333, 0.0698], ["N", 0.5, 0.0, 0.0698], ["N", 0.6667, 0.3333, 0.0698], ["N", 0.8333, 0.6667, 0.0698], ["N", 0.8333, 0.1667, 0.0698], ["Ga", 0.0, 0.5, 0.1121], ["Ga", 0.1667, 0.8333, 0.1121], ["Ga", 0.0, 0.0, 0.1121], ["Ga", 0.1667, 0.3333, 0.1121], ["Ga", 0.3333, 0.6667, 0.1121], ["Ga", 0.3333, 0.1667, 0.1121], ["Ga", 0.5, 0.5, 0.1121], ["Ga", 0.6667, 0.8333, 0.1121], ["Ga", 0.5, 0.0, 0.1121], ["Ga", 0.6667, 0.3333, 0.1121], ["Ga", 0.8333, 0.6667, 0.1121], ["Ga", 0.8333, 0.1667, 0.1121], ["N", 0.1667, 0.6667, 0.1259], ["N", 0.3333, 1.0, 0.1259], ["N", 0.1667, 0.1667, 0.1259], ["N", 0.3333, 0.5, 0.1259], ["N", 0.5, 0.8333, 0.1259], ["N", 0.5, 0.3333, 0.1259], ["N", 0.6667, 0.6667, 0.1259], ["N", 0.8333, 1.0, 0.1259], ["N", 0.6667, 0.1667, 0.1259], ["N", 0.8333, 0.5, 0.1259], ["N", 0.0, 0.8333, 0.1259], ["N", 1.0, 0.3333, 0.1259], ["Ga", 0.1667, 0.6667, 0.1681], ["Ga", 0.3333, 1.0, 0.1681], ["Ga", 0.1667, 0.1667, 0.1681], ["Ga", 0.3333, 0.5, 0.1681], ["Ga", 0.5, 0.8333, 0.1681], ["Ga", 0.5, 0.3333, 0.1681], ["Ga", 0.6667, 0.6667, 0.1681], ["Ga", 0.8333, 1.0, 0.1681], ["Ga", 0.6667, 0.1667, 0.1681], ["Ga", 0.8333, 0.5, 0.1681], ["Ga", 0.0, 0.8333, 0.1681], ["Ga", 1.0, 0.3333, 0.1681], ["N", 0.0, 0.5, 0.1819], ["N", 0.1667, 0.8333, 0.1819], ["N", 0.0, 0.0, 0.1819], ["N", 0.1667, 0.3333, 0.1819], ["N", 0.3333, 0.6667, 0.1819], ["N", 0.3333, 0.1667, 0.1819], ["N", 0.5, 0.5, 0.1819], ["N", 0.6667, 0.8333, 0.1819], ["N", 0.5, 0.0, 0.1819], ["N", 0.6667, 0.3333, 0.1819], ["N", 0.8333, 0.6667, 0.1819], ["N", 0.8333, 0.1667, 0.1819], ["Ga", 0.0, 0.5, 0.2241], ["Ga", 0.1667, 0.8333, 0.2241], ["Ga", 0.0, 0.0, 0.2241], ["Ga", 0.1667, 0.3333, 0.2241], ["Ga", 0.3333, 0.6667, 0.2241], ["Ga", 0.3333, 0.1667, 0.2241], ["Ga", 0.5, 0.5, 0.2241], ["Ga", 0.6667, 0.8333, 0.2241], ["Ga", 0.5, 0.0, 0.2241], ["Ga", 0.6667, 0.3333, 0.2241], ["Ga", 0.8333, 0.6667, 0.2241], ["Ga", 0.8333, 0.1667, 0.2241], ["N", 0.1667, 0.6667, 0.238], ["N", 0.3333, 1.0, 0.238], ["N", 0.1667, 0.1667, 0.238], ["N", 0.3333, 0.5, 0.238], ["N", 0.5, 0.8333, 0.238], ["N", 0.5, 0.3333, 0.238], ["N", 0.6667, 0.6667, 0.238], ["N", 0.8333, 1.0, 0.238], ["N", 0.6667, 0.1667, 0.238], ["N", 0.8333, 0.5, 0.238], ["N", 0.0, 0.8333, 0.238], ["N", 1.0, 0.3333, 0.238], ["H", 0.3333, 1.0, 0.26], ["H", 0.1667, 0.1667, 0.26], ["H", 0.3333, 0.5, 0.26], ["H", 0.5, 0.8333, 0.26], ["H", 0.6667, 0.6667, 0.26], ["H", 0.6667, 0.1667, 0.26], ["H", 0.8333, 0.5, 0.26], ["H", 0.0, 0.8333, 0.26], ["H", 1.0, 0.3333, 0.26], ["O", 0.7643, 0.4161, 0.7517], ["O", 0.348, 0.688, 0.754], ["B", 0.3639, 0.6577, 0.8312], ["B", 0.4843, 0.3503, 0.8145], ["O", 0.3477, 0.5263, 0.8379], ["O", 0.3224, 0.4882, 0.7771], ["O", 0.4624, 0.4775, 0.9589], ["O", 0.583, 0.3189, 0.8068], ["O", 0.7961, 0.8718, 0.6995], ["B", 0.1397, 0.8384, 0.9279], ["O", 0.2609, 0.1451, 0.7543], ["O", 0.6018, 0.3348, 0.9028], ["O", 0.9221, 0.7346, 0.7407], ["O", 0.3702, 0.333, 0.6905], ["O", 0.8474, 0.6683, 0.9611], ["Ta", 0.0108, 0.3545, 0.9372], ["O", 0.6515, 0.8446, 0.9584], ["O", 0.7886, 0.2267, 0.8164], ["Ta", 0.6738, 0.5133, 0.8837], ["O", 0.4303, 0.1046, 0.9238], ["B", 0.1339, 0.5724, 0.8737], ["O", 0.1683, 0.3355, 0.6456], ["B", 0.4721, 0.5308, 0.8356], ["O", 0.005, 0.7458, 0.9203], ["O", 0.1047, 0.607, 0.8479], ["O", 0.1505, 0.8113, 0.6464], ["Ta", 0.003, 0.6552, 0.6644], ["O", 0.9823, 0.9903, 0.9613], ["O", 0.7682, 0.8966, 0.8584], ["O", 0.0856, 0.9941, 0.708], ["O", 0.0822, 0.7795, 0.8108], ["O", 0.3493, 0.0416, 0.7862], ["O", 0.8591, 0.0189, 0.7997], ["Ta", 0.8975, 0.8925, 0.7316], ["O", 0.0065, 0.5149, 0.6445], ["Ta", 0.9474, 0.006, 0.8613], ["O", 0.6456, 0.3802, 0.6426], ["Ta", 0.9189, 0.565, 0.7351], ["Ta", 0.5484, 0.8961, 0.9361], ["O", 0.5829, 0.1303, 0.77], ["B", 0.2542, 0.7697, 0.9492], ["O", 0.748, 0.6404, 0.8512], ["Ta", 0.3209, 0.4712, 0.6646], ["O", 0.8212, 0.1452, 0.6439], ["O", 0.9687, 0.0773, 0.7455], ["O", 0.0493, 0.5056, 0.9622], ["B", 0.3328, 0.6155, 0.7788], ["O", 0.4255, 0.9406, 0.6923], ["B", 0.444, 0.0524, 0.7657], ["O", 0.3427, 0.1678, 0.6416], ["O", 0.8096, 0.787, 0.809], ["O", 0.1129, 0.9877, 0.7901], ["B", 0.889, 0.43, 0.8917], ["O", 0.3005, 0.1431, 0.9621], ["O", 0.8778, 0.2514, 0.7655], ["B", 0.3926, 0.731, 0.879], ["B", 0.0798, 0.8989, 0.8142], ["B", 0.4041, 0.0179, 0.7122], ["O", 0.3749, 0.3242, 0.7971], ["B", 0.2393, 0.0563, 0.7775], ["O", 0.9954, 0.188, 0.8459], ["Ta", 0.9609, 0.2209, 0.8075], ["O", 0.0799, 0.6105, 0.7624], ["O", 0.2987, 0.5558, 0.7001], ["O", 0.4839, 0.789, 0.9013], ["O", 0.9885, 0.983, 0.8994], ["O", 0.1693, 0.8074, 0.964], ["B", 0.8082, 0.8851, 0.7908], ["Ta", 0.0803, 0.1078, 0.931], ["Ta", 0.487, 0.2756, 0.6651], ["O", 0.2251, 0.469, 0.9264], ["O", 0.1118, 0.2729, 0.9615], ["Ta", 0.7254, 0.299, 0.7877], ["O", 0.0516, 0.9432, 0.8393], ["O", 0.576, 0.6487, 0.8229], ["O", 0.1318, 0.702, 0.7047], ["O", 0.3452, 0.6222, 0.6435], ["O", 0.8684, 0.546, 0.6967], ["Ta", 0.232, 0.1697, 0.7161], ["O", 0.2449, 0.8006, 0.9211], ["O", 0.0259, 0.4388, 0.723], ["O", 0.9776, 0.0101, 0.646], ["O", 0.5002, 0.519, 0.8933], ["O", 0.5566, 0.1473, 0.6657], ["O", 0.2679, 0.2454, 0.9149], ["O", 0.8459, 0.136, 0.7001], ["O", 0.0306, 0.4727, 0.8918], ["Ta", 0.0522, 0.5926, 0.8074], ["O", 0.1471, 0.2841, 0.7169], ["Ta", 0.8266, 0.0032, 0.6643], ["O", 0.3916, 0.9808, 0.7403], ["B", 0.7167, 0.6986, 0.8289], ["O", 0.4707, 0.4638, 0.6452], ["O", 0.4234, 0.7645, 0.8502], ["Ta", 0.2047, 0.6094, 0.7252], ["O", 0.3529, 0.7407, 0.9599], ["O", 0.7669, 0.6301, 0.9135], ["O", 0.6465, 0.3179, 0.9622], ["O", 0.1386, 0.2595, 0.7897], ["O", 0.6579, 0.0631, 0.916], ["B", 0.3165, 0.0833, 0.9378], ["B", 0.479, 0.004, 0.6658], ["O", 0.3881, 0.1313, 0.704], ["Ta", 0.369, 0.4345, 0.9239], ["O", 0.5284, 0.0206, 0.9625], ["B", 0.8777, 0.6864, 0.9333], ["O", 0.6832, 0.8559, 0.645], ["O", 0.4932, 0.4173, 0.8408], ["O", 0.8507, 0.2269, 0.9607], ["O", 0.8258, 0.4732, 0.8736], ["O", 0.2623, 0.6266, 0.8852], ["O", 0.834, 0.3448, 0.9155], ["O", 0.0581, 0.4229, 0.8083], ["O", 0.3204, 0.6762, 0.8042], ["O", 0.9944, 0.2018, 0.9132], ["B", 0.2747, 0.358, 0.7894], ["O", 0.1854, 0.9829, 0.9262], ["Ta", 0.6298, 0.2174, 0.9297], ["Ta", 0.9586, 0.2316, 0.7301], ["O", 0.8658, 0.6717, 0.6454], ["O", 0.7684, 0.8437, 0.7627], ["O", 0.4576, 0.9297, 0.6419], ["O", 0.8637, 0.4963, 0.8035]]}, "definitions": "The barrier for holes is the channel's valence edge less the insulator's, and that for electrons is the insulator's conduction edge less the channel's. By our own rule, the glass's valence edge passes over one filled level for every 20 anions, which in oxides usually puts it 0.2 to 0.7 eV under the highest, and with nitrogen can put it further. Its conduction edge passes over up to as many empty levels that are spread over fewer than ten atoms.", "run_times": ["r²SCAN and HSE06 on the channel's crystal (4 atoms): 11 s on 16 vCPUs (Intel Xeon).", "melt, quench and vibrations of the glass with PET-MAD, 6 runs (108 atoms): 2,777 to 2,928 s each on 4 vCPUs (AMD EPYC).", "r²SCAN relaxation of the glass in the DFT code, 6 runs (108 atoms): 196 to 463 s each on 16 vCPUs (AMD EPYC).", "levels of the glass in the DFT code, once with HSE06 and twice with dielectric-dependent PBE0, 6 runs (108 atoms): 207 to 938 s each on 16 vCPUs (AMD EPYC).", "melt and quench of the insulator on the channel with PET-MAD, 10 runs (291 atoms): 809 to 2,109 s each on 16 vCPUs (AMD EPYC, Intel Xeon).", "r²SCAN relaxation of the stack in the DFT code, 10 runs (381 atoms): 459 to 954 s each on 16 vCPUs (AMD EPYC, Intel Xeon)."]}